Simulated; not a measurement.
{"formula": "Rb2ReF6", "space_group": "P-3m1", "property": "band gap", "method": {"name": "HSE06, without phonons or spin–orbit coupling", "program": "dft", "known_error": "In our one test on a magnet of a 4d or 5d metal HSE06's gap was about 2 eV wider than the measured one, and in 44 magnetic insulators of 3d metals it missed by 0.7 eV on average."}, "notes": ["Whether the gap is direct is judged in the zone of the magnetic cell, which is twice as large as the crystal's primitive cell and folds its bands.", "Excitations within a partly filled d shell can absorb light far below this gap.", "Spin–orbit coupling, which is left out, may change this gap.", "The remaining notes are on the crystal's structure and ground state.", "The magnetic orders were compared without spin–orbit coupling, which is strong on Re, and can change which is lowest.", "r²SCAN can choose the wrong magnetic order, or give one to a crystal that really has none."], "structure": {"cell": {"a": 6.024, "c": 4.723}, "sites": [["Rb", "2d", "1/3", "2/3", 0.2935], ["Re", "1a", 0, 0, 0], ["F", "6i", 0.1586, 0.8414, 0.7762]], "relaxed_in": "r²SCAN", "starting_structure": "a calculated one from the Materials Project"}, "values": {"band_gap_eV": 4.13, "gap_type": "indirect", "least_direct_gap_eV": 4.18, "band_gap_with_spin_orbit_eV": null}, "ground_state": {"method": "r²SCAN", "program": "dft", "energy_above_hull_meV_per_atom": 0, "band_gap_eV": 2.66, "band_gap_with_spin_orbit_eV": 2.32, "magnetic_order": "antiferromagnetic"}, "notes_on_the_results": {"notes": ["HSE06 with spin–orbit coupling isn't set up here for magnets. The change that the coupling makes in r²SCAN would leave a gap of 3.79 eV, but what it does to this partly filled shell there needn't hold in HSE06."]}, "run_times": {"this_property": ["HSE06 single point with band energies (18 atoms, 30 k-points, bands at 7 k-points, spin-polarised): 47 s on 16 vCPUs (AMD EPYC)."]}}